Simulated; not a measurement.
{"reaction": "AlCl2(NHEt) → AlHCl2 + HN=CHMe", "what": "β-Hydride elimination from NHEt in dichloro(ethylamido)aluminium, in the gas", "ligands": {"NHEt": "ethylamido"}, "about": "Each species is calculated as one uncharged molecule in vacuum, in its lowest form found, whatever its form in a real solid, liquid or vapour. Molecules are chosen to fill series, and some have never been made.", "series": ["β-Hydride elimination from NHEt in MCl2(NHEt), in the gas", "β-Hydride elimination from X in AlCl2X, in the gas"], "method": {"program": "The DFT code, in Gaussian basis sets, with all electrons and scalar relativity (X2C).", "structures": "Shapes, conformers and spins were searched with the learned potential OrbMol-v2. The lowest few of each spin were then relaxed in PBE0-D3(BJ), which also gave the harmonic vibrations. That used x2c-TZVPPall on C and H, and the energies' basis on other atoms.", "energies": "Single points on those structures, each with a search for lower electronic states, in x2c-TZVPPall (quadruple zeta from K on) with added diffuse functions, and with no counterpoise correction. Open shells are unrestricted, and so is a singlet where that lowers it. Each species has the spin that is lowest in ωB97M-V, which is the main method. ωB97M(2) is a double hybrid.", "CCSD(T)": "On restricted Hartree–Fock orbitals, in x2c-TZVPPall, plus MP2's change on going to x2c-QZVPPall with added diffuse functions. Hf to Hg instead have cc-pwCVTZ-PP and cc-pwCVQZ-PP, with core potentials. The valence is correlated, with any shells just under it, and the rest is frozen. It isn't extrapolated to a complete basis.", "thermal_terms": "An ideal gas at 1 bar, of rigid rotors with PBE0-D3(BJ)'s unscaled harmonic vibrations. The entropy of modes under about 100 cm⁻¹ is damped by Grimme's formula. Only one conformer counts, so entropies and free energies of floppy molecules are rough. All the methods share these terms, and the spin–orbit shift.", "charges_and_bond_orders": "Intrinsic charges and spin populations come from the DFT code's own form of intrinsic atomic orbitals, and bond orders are Wiberg–Mayer indices in similar orbitals.", "spin_orbit_coupling": "Only degenerate radicals' first-order lowering is counted, from their PBE0 orbitals, or for a free atom from the DFT code's built-in PBE atom."}, "check_against_measurements": "This kind of step is unchecked, as the check had no such case. On 16 measured enthalpies of reductive elimination (of H2, CH4, SiH4 or a halogen, mostly from groups 13 and 14), ωB97M-V is off by a mean of 11 kJ/mol (3.7%), and passes the marks that were set beforehand.", "check_of_the_search": "Of 139 random reactions that were searched again, with 2.5 times the effort and other random starts, 0 of 263 species and 2 of 32 saddles came out over 4 kJ/mol lower. The largest fall in a barrier was 41 kJ/mol (13%). The reaction enthalpies moved by a mean of 0.1 kJ/mol (0.04%). That leaves out 1 whose repeat hadn't ended.", "products_less_reactants": {"enthalpy_at_298_K_kJ_per_mol": {"ωB97M-V": 178.9, "PBE0-D3(BJ)": 187.8, "r²SCAN-D4": 184.5, "ωB97M(2)": 180.0, "CCSD(T)": 179.1}, "agreement": "The 5 values agree on its sign. They span 9 kJ/mol, or 5% of ωB97M-V's.", "its_parts_kJ_per_mol": {"ωB97M-V electronic energy": 198.2, "spin–orbit shift": 0.0, "PBE0-D3(BJ) zero-point energy": -20.8, "heating to 298 K": 1.5}, "PBE0-D3(BJ)_entropy_at_298_K_J_per_mol_K": 159, "ωB97M-V_Gibbs_energy_at_1_bar_kJ_per_mol": {"298 K": 131, "500 K": 97, "700 K": 63}, "D3(BJ)_dispersion's_part_of_PBE0's_value_kJ_per_mol": 9.3}, "barrier": {"path": "One step, in the reactant's spin, in which a hydrogen moves from the ligand's β carbon to the centre, through a four-membered ring. No other mechanism was searched, and one may be faster.", "search": "It's the lowest found in 16 tries with the learned potential OrbMol-v2, refined in PBE0-D3(BJ). It was followed downhill to both sides in PBE0-D3(BJ) too.", "check_against_measurements": "This reaction counts as unchecked, as the check had too few cases like it. A check on 9 measured activation energies (of β-hydride elimination from alkyls of B, Al and Ga, and of the decay of SiH4, Si2H6 and GeH4) missed its marks, as only 5 gave a saddle in PBE0. With ωB97M-V added for such saddles, 9 of the same cases give one, and ωB97M-V is off by a mean of 10 kJ/mol (6.3%), and most on Si2H6, whose saddle lies under its products. Its changes between like molecules are 83% off, and too few are clear for a verdict.", "notes": ["In enthalpy the saddle lies below the separate products, so parting those takes more than this barrier."], "from_the_separate_reactants_to_the_saddle_without_tunnelling": {"enthalpy_at_298_K_kJ_per_mol": {"ωB97M-V": 143.5, "PBE0-D3(BJ)": 135.8, "r²SCAN-D4": 126.0, "ωB97M(2)": 148.0, "CCSD(T)": 148.8}, "agreement": "The 5 values agree on its sign. They span 23 kJ/mol, or 16% of ωB97M-V's.", "its_parts_kJ_per_mol": {"ωB97M-V electronic energy": 158.6, "spin–orbit shift": 0.0, "PBE0-D3(BJ) zero-point energy": -13.5, "heating to 298 K": -1.6}, "PBE0-D3(BJ)_entropy_at_298_K_J_per_mol_K": -13, "ωB97M-V_Gibbs_energy_at_1_bar_kJ_per_mol": {"298 K": 147, "500 K": 149, "700 K": 151}, "D3(BJ)_dispersion's_part_of_PBE0's_value_kJ_per_mol": -2.2}, "saddle_in_PBE0-D3(BJ)": {"imaginary_wavenumber_cm⁻¹": 557, "breaking": [{"bond": "C–H", "length_Å": 1.763, "order": 0.27}, {"bond": "Al–N", "length_Å": 1.909, "order": 0.48}], "forming": [{"bond": "Al–H", "length_Å": 1.682, "order": 0.48}], "moving_hydrogen's_intrinsic_charge_e": -0.21, "centre's_intrinsic_charge_e": 1.0, "atoms_Å": "Al 0.000 0.000 0.000; Cl -1.726 1.165 -0.298; Cl 1.920 0.794 -0.273; C -1.101 -3.093 1.141; C -0.128 -2.224 0.431; N -0.332 -1.708 -0.784; H -0.894 -3.131 2.208; H -0.994 -4.105 0.736; H -2.126 -2.760 0.977; H 0.914 -2.340 0.723; H -0.111 -0.802 1.474; H -1.301 -1.796 -1.073"}}, "rates": {"method": "Transition-state theory for this one path, with no tunnelling or recrossing. It's capped where the step or its reverse would outrun the collisions of hard spheres 5 Å across. It's the forward rate alone, in the high-pressure limit, so a small molecule at a reactor's pressure can be far slower, and a surface far faster. The rates aren't checked against measurements, and an error of 10 kJ/mol changes one 8-fold at 300 °C. The methods share their entropies, whose error can be tenfold too, and isn't in the spread.", "200 °C": {"log10_of_the_rate_per_s": {"ωB97M-V": -3.4, "PBE0-D3(BJ)": -2.6, "r²SCAN-D4": -2.0, "ωB97M(2)": -3.9, "CCSD(T)": -4.0}, "spread_across_methods_in_powers_of_ten": 2.0, "in_ωB97M-V": {"set_by": "the saddle", "ΔH_kJ_per_mol": 143, "log10_of_the_prefactor_of_exp(−ΔH/RT)_per_s": 12.3}}, "300 °C": {"log10_of_the_rate_per_s": {"ωB97M-V": -0.6, "PBE0-D3(BJ)": 0.1, "r²SCAN-D4": 1.0, "ωB97M(2)": -1.0, "CCSD(T)": -1.0}, "spread_across_methods_in_powers_of_ten": 2.1, "in_ωB97M-V": {"set_by": "the saddle", "ΔH_kJ_per_mol": 143, "log10_of_the_prefactor_of_exp(−ΔH/RT)_per_s": 12.4}}, "400 °C": {"log10_of_the_rate_per_s": {"ωB97M-V": 1.5, "PBE0-D3(BJ)": 2.1, "r²SCAN-D4": 2.8, "ωB97M(2)": 1.1, "CCSD(T)": 1.1}, "spread_across_methods_in_powers_of_ten": 1.8, "in_ωB97M-V": {"set_by": "the saddle", "ΔH_kJ_per_mol": 143, "log10_of_the_prefactor_of_exp(−ΔH/RT)_per_s": 12.5}}}, "species": [{"species": "AlCl2(NHEt)", "name": "dichloro(ethylamido)aluminium", "formula": "C2H6AlCl2N", "spin": "singlet", "starts_relaxed": {"by the learned potential": 32, "by DFT, until clearly higher": 2}, "in_PBE0-D3(BJ)": {"bonds_to_the_centre": [{"ligand": "Cl", "count": 2, "distances_Å": {"Al–Cl": 2.083}, "bond_order": 0.94, "relaxed_force_constant_N_per_m": 267, "ligand's_intrinsic_charge_e": -0.37}, {"ligand": "NHEt", "count": 1, "distances_Å": {"Al–N": 1.747}, "bond_order": 0.93, "relaxed_force_constant_N_per_m": 427, "ligand's_intrinsic_charge_e": -0.36}], "angles_degrees": {"Cl–Al–Cl": [120], "Cl–Al–N": [120]}, "centre's_charge_e": {"intrinsic": 1.1, "Bader": 2.41}, "dipole_moment_D": 2.43, "highest_filled_level_eV": -7.31, "orbital_gap_eV": 6.42, "zero_point_energy_kJ_per_mol": 227.0, "entropy_at_298_K_J_per_mol_K": 392, "strongest_harmonic_infrared_bands_[cm⁻¹,km/mol]": [[527, 73], [612, 180], [765, 72], [1168, 134], [1427, 63]], "atoms_Å": "Al 0.000 0.000 0.000; Cl -0.959 1.098 -1.487; Cl 1.117 0.977 1.461; C -0.606 -3.421 1.778; C 0.444 -2.677 0.975; N -0.127 -1.742 0.022; H -0.140 -4.124 2.473; H -1.269 -3.990 1.121; H -1.219 -2.724 2.352; H 1.088 -3.397 0.456; H 1.097 -2.120 1.653; H -0.689 -2.202 -0.679"}}, {"species": "AlHCl2", "name": "dichlorohydridoaluminium", "formula": "HAlCl2", "spin": "singlet", "starts_relaxed": {"by the learned potential": 16, "by DFT, until clearly higher": 3}, "in_PBE0-D3(BJ)": {"bonds_to_the_centre": [{"ligand": "H", "count": 1, "distances_Å": {"Al–H": 1.561}, "bond_order": 0.88, "relaxed_force_constant_N_per_m": 231, "ligand's_intrinsic_charge_e": -0.23}, {"ligand": "Cl", "count": 2, "distances_Å": {"Al–Cl": 2.081}, "bond_order": 0.97, "relaxed_force_constant_N_per_m": 269, "ligand's_intrinsic_charge_e": -0.36}], "angles_degrees": {"Cl–Al–Cl": [118], "Cl–Al–H": [121]}, "centre's_charge_e": {"intrinsic": 0.96, "Bader": 2.33}, "dipole_moment_D": 1.05, "highest_filled_level_eV": -9.34, "orbital_gap_eV": 7.85, "zero_point_energy_kJ_per_mol": 25.9, "entropy_at_298_K_J_per_mol_K": 289, "strongest_harmonic_infrared_bands_[cm⁻¹,km/mol]": [[450, 102], [481, 42], [583, 36], [655, 290], [2009, 100]], "atoms_Å": "Al 0.000 0.000 0.000; H 0.319 0.929 -1.214; Cl 1.432 -0.376 1.463; Cl -1.868 -0.896 0.199"}}, {"species": "HN=CHMe", "name": "ethanimine", "formula": "C2H5N", "smiles": "CC=N", "spin": "singlet"}], "run_times": ["search over shapes, conformers and spins, with the learned potential OrbMol-v2, 3 runs (4 to 12 atoms): 21 to 61 s each on 4 vCPUs (AMD EPYC).", "PBE0-D3(BJ) relaxations and vibrations, in the DFT code, 3 runs (4 to 12 atoms): 48 to 126 s each on 4 vCPUs (AMD EPYC).", "single points in four functionals, with PBE0's charges and bond orders, in the DFT code, 4 runs (4 to 12 atoms): 25 to 109 s each on 4 vCPUs (AMD EPYC).", "CCSD(T) in a triple-zeta basis, and MP2 in a quadruple-zeta one, in the DFT code, 2 runs (12 atoms): 46 to 56 s each on 16 vCPUs (AMD EPYC).", "CCSD(T) in a triple-zeta basis, and MP2 in a quadruple-zeta one, in the DFT code (4 atoms): 13 s on 4 vCPUs (AMD EPYC).", "CCSD(T) in a triple-zeta basis, and MP2 in a quadruple-zeta one, in the DFT code (8 atoms): 14 s on 8 vCPUs (AMD EPYC).", "search for the saddle point, with the learned potential OrbMol-v2 (12 atoms): 113 s on 4 vCPUs (AMD EPYC).", "PBE0-D3(BJ) saddle search and vibrations, in the DFT code (12 atoms): 339 s on 4 vCPUs (AMD EPYC)."]}